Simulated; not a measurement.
{"formula": "Mn3Sn2", "space_group": "R-3m", "property": "magnetic moments under pressure", "method": {"name": "r²SCAN, from cells of slightly less and more volume with the shape and atoms relaxed, at 0 K", "program": "dft", "known_error": "In our tests of r²SCAN on three strongly magnetic metals, the net moment's fall with pressure was within 12% of the measured one in two of them, but three times too small in YFe₂, and in 29 crystals whose d ln m/d ln V was 1 or more, another meta-GGA found no magnetic order in half, and typically differed by a factor of two in the rest."}, "notes": ["r²SCAN can give V, Cr or Mn moments that are too large, or that the real metal lacks, and may then make it far too soft. In one test, on ten metals in which a third or more of the atoms were of those elements and had at least 1 μB, three bulk moduli were 24 to 43% below the measured ones, and the rest within 18%.", "The values leave out spin–orbit coupling.", "The remaining notes are on the crystal's structure and ground state.", "r²SCAN can give a metal moments that are too large, or that the real one lacks, and can choose the wrong order.", "r²SCAN's large moments on Mn made several metals' volumes over 5% too large in our tests."], "caution": "The crystal's structure or ground state is in some doubt; see the notes after the results.", "values": {"log_moment_slope_with_log_volume": 0.94, "hydrostatic_bulk_modulus_GPa": 47.0}, "structure": {"cell": {"a": 5.598, "c": 20.793}, "sites": [["Mn", "18h", 0.1637, 0.8363, 0.4436], ["Sn", "6c", 0, 0, 0.1103], ["Sn", "6c", 0, 0, 0.3316]], "relaxed_in": "r²SCAN", "starting_structure": "a guess, made by putting other elements into another crystal's structure, and relaxing or resizing it with learned potentials"}, "ground_state": {"method": "r²SCAN", "program": "dft", "energy_above_hull_meV_per_atom": 8, "magnetic_order": "antiferromagnetic"}, "notes_on_the_results": {"notes": ["With 2% less and more volume (steps of 0.02 in ln V), and the shape and atoms relaxed, in the same magnetic order, the pressure changes by +0.94 and −0.94 GPa, which is a bulk modulus of 47.0 GPa. Each 1% of volume changes a by 0.33% and c by 0.34%.", "The integral of the spin density's size, which is 2.35 μB per atom, changes by −1.97% when squeezed and by +1.79% when stretched, so d ln m/d ln V is 0.94.", "The remaining notes are on the crystal's structure and ground state.", "The crystal lies 8 meV per atom above another structure of this formula, one from the Materials Project in space group Pnma.", "In its magnetic order, a distortion strains the crystal by up to 1.5% and shifts atoms by up to 0.05 Å, which is averaged out in the structure that is given."]}, "run_times": {"this_property": ["r²SCAN relaxation in a fixed cell, 7 runs (20 atoms, 240 k-points, spin-polarised): from 85 s (3 steps) to 2.6 min (5 steps) on 16 vCPUs (Intel Xeon), summing to 14 min."]}}